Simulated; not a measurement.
{"subject": "Diffusion of one Cr adatom at a close-packed step of Pd(100)", "series": ["Adatoms at a close-packed step of Pd(100), in which the adatom changes", "Cr adatoms at a close-packed step of metals' fcc (100) faces, in which the substrate's metal changes"], "substrate": "The cell has Pd₈₀ and one adatom, in 10.96 × 12.56 Å at 84°, and is 23.5 Å high. It was cut from the fcc crystal (a = 3.875 Å in PBEsol), with close-packed rows along x, and its lowest 40 atoms are held. The slab is the vicinal (9 1 1) face, whose straight steps have no kinks and lie only four or five rows apart. The clean slab was relaxed in each semilocal method, also from one random shake, which found nothing lower by over 0.02 eV. No other reconstruction was tried, whatever the real face does.", "method": {"PBEsol": "Plane-wave PAW in the DFT code, with a cutoff of 420 eV (the middle of a smooth one), 3 × 3 k-points centred on Γ, Gaussian smearing of 0.15 eV extrapolated to zero, and a dipole correction. Spin is collinear, with a free moment. Each site and saddle is converged to 0.03 eV/Å on DFT's own forces, and each saddle's DFT curvature along its path is negative or nearly zero, unless a doubt says otherwise. Forces had an SCF tolerance of 1e-6 eV an atom, which is looser than the default. Each energy had the default, and the program's search for lower electronic states. In a magnetic slab that search keeps the order of the slab's moments.", "r²SCAN+rVV10": "Converged in the same way at its own lattice constant (+0.4%), with a cutoff of 510 eV. Its points began at PBEsol's, and it had no search of its own for other sites or paths.", "RPBE": "Converged in the same way at its own lattice constant (+2.7%), with a cutoff of 420 eV. Its points began at PBEsol's, and it had no search of its own for other sites or paths.", "search": "The learned potential PET-OMat-S v1.0.0, corrected to this case's 27 PBEsol points, proposed the structures. From 20 unlike places it found 4 sites and traced 6 paths between sites, and 1 exchange with one surface atom, of which DFT followed the lowest if it came within about 0.6 eV of the hops. Every energy here is DFT's, but which sites a saddle joins, and the stability of each point in other directions, rest on that corrected potential.", "left_out": "The energies have no zero-point or thermal part, and no spin–orbit coupling. The cell is neutral, and the surface has no defects but those named."}, "known_errors": ["Against 5 measured barriers along steps, r²SCAN+rVV10's median error is 35% (0.27 eV), and against 10 measured Ehrlich–Schwoebel barriers it is 0.15 eV (120% of their mean size), with 0.68 eV the worst. PBEsol's are 39% and 136%, and RPBE's 30% and 98%. Always guessing the median measured value would err by 18% and 0.05 eV (44%), so both miss our marks. It was noticed afterwards that one measured descent probably counts from a trap at the step's brink. Counted so, r²SCAN+rVV10's median error falls to 0.10 eV (85%), which still misses. Real steps have kinks, at which descent can be easier. On flat faces, mostly of metals, r²SCAN+rVV10's barriers have a median error of 26% against 87 measurements, which misses our mark of 20%.", "Against 26 measured adsorption energies of metal atoms, nearly all on metals, r²SCAN+rVV10's median error is 26% (0.53 eV; always guessing the measured median gives 15%), and it binds too strongly in 21. That misses our mark of 10%.", "A harder search from other starts, begun on another potential, was made for 7 random cases of this sort (1 slower one had not ended, and may do worse). It changed none of 27 barriers by over 0.03 eV, and 1 more had a value in only one of the searches. Rearranged structures are only met by chance, and it met one over 0.1 eV below the usual search's lowest in none of those cases.", "In 4 random cases at steps, one more layer with a finer k-mesh and more vacuum changed barriers by a mean of 0.02 eV (4% of their mean size) and at most 0.05 eV, and adsorption energies by a mean of 0.01 eV (1% or less of their mean size) and at most 0.01 eV. It changed one case's Ehrlich–Schwoebel barriers by more, from +0.09 to -0.06 eV by a hop, and from -0.07 to -0.16 by exchange. Wider terraces weren't tried. "], "meanings": "An adsorption energy is from the clean slab and the free atom, and is negative where the atom binds. The terrace's hop runs along the step, between the first and second rows behind the edge's own. A barrier for descending counts from the lowest site at the brink, or from the terrace's if the brink has none. An Ehrlich–Schwoebel barrier is the descent's saddle less that of the terrace's hop. In an exchange the adatom takes the place of an atom of the edge, and pushes it out to the step's foot. Exchange on the terrace and along the foot isn't covered, though on some (100) faces it is the terrace's easier move.", "doubts": ["Some of these results are doubtful; see the notes after them."], "energies_eV": {"barrier for hopping on the terrace": {"PBEsol": 0.858, "r²SCAN+rVV10": 0.676, "RPBE": 0.701}, "barrier for hopping along the step's foot": {"PBEsol": 0.609, "r²SCAN+rVV10": 0.461, "RPBE": 0.493}, "barrier for descending by a hop": {"PBEsol": 1.169, "r²SCAN+rVV10": 0.989, "RPBE": 0.956}, "Ehrlich–Schwoebel barrier, by a hop": {"PBEsol": 0.397, "r²SCAN+rVV10": 0.409, "RPBE": 0.314}, "barrier for descending by exchange": {"PBEsol": 0.259, "r²SCAN+rVV10": 0.512, "RPBE": 0.29}, "Ehrlich–Schwoebel barrier, by exchange": {"PBEsol": -0.513, "r²SCAN+rVV10": -0.069, "RPBE": -0.352}, "energy at the step's foot, from the terrace": {"PBEsol": -0.496, "r²SCAN+rVV10": -0.452, "RPBE": -0.405}, "adsorption energy at the step's foot": {"PBEsol": -4.398, "r²SCAN+rVV10": -3.909, "RPBE": -3.396}}, "agreement_between_methods": ["The barrier for hopping along the step's foot spans 0.148 eV among these 3 methods, or 28% of their mean size.", "The adsorption energy at the step's foot spans 1.002 eV among these 3 methods, or 26% of their mean size.", "Of descent by a hop and descent by exchange, descent by exchange is lower in PBEsol, r²SCAN+rVV10 and RPBE.", "They agree on the sign of each energy that more than one of them gives."], "rates_per_second": {"about": "At 25, 100, 250 and 400 °C, for crossing one copy of that saddle from the site that its barrier counts from, by transition-state theory with no tunnelling or recrossing. Every method takes PBEsol's prefactors, which treat the adatom alone, on a held slab, as a quantum harmonic oscillator. The prefactors haven't been checked against measurements, and an error of 0.1 eV in a barrier changes a rate 49-fold at 25 °C and 5.6-fold at 400 °C.", "hopping on the terrace": {"prefactor": "4.3e12, 4.3e12, 4.3e12, 4.3e12 (from vibrations of 4.5, 4.9 and 4.9 THz at the site, and 4.8 and 5.4 THz across the saddle)", "PBEsol": "1.4e-2, 1.1e1, 2.3e4, 1.6e6", "r²SCAN+rVV10": "1.6e1, 3.2e3, 1.3e6, 3.7e7", "RPBE": "6.1e0, 1.5e3, 7.6e5, 2.4e7", "fastest_over_slowest": "1.2e3, 2.9e2, 57, 23"}, "hopping along the step's foot": {"prefactor": "5.3e12, 5.2e12, 5.2e12, 5.2e12 (from vibrations of 4.4, 4.8 and 5.4 THz at the site, and 3.7 and 6.0 THz across the saddle)", "PBEsol": "2.7e2, 3.1e4, 7.0e6, 1.4e8", "r²SCAN+rVV10": "8.5e4, 3.1e6, 1.9e8, 1.8e9", "RPBE": "2.4e4, 1.1e6, 9.2e7, 1.1e9", "fastest_over_slowest": "3.2e2, 1.0e2, 27, 13"}, "descending by a hop": {"prefactor": "5.1e12, 5.0e12, 5.0e12, 5.0e12 (from vibrations of 4.6, 4.8 and 4.9 THz at the site, and 4.3 and 5.2 THz across the saddle)", "PBEsol": "8.8e-8, 8.2e-4, 2.7e1, 8.8e3", "r²SCAN+rVV10": "9.7e-5, 2.2e-1, 1.5e3, 2.0e5", "RPBE": "3.5e-4, 6.1e-1, 3.1e3, 3.4e5", "fastest_over_slowest": "4.0e3, 7.5e2, 1.1e2, 39"}, "descending by exchange": {"prefactor": "4.3e12, 4.3e12, 4.3e12, 4.3e12 (assumed to be that for hopping on the terrace, so these rates may be tenfold off or more)", "PBEsol": "1.8e8, 1.4e9, 1.4e10, 4.9e10", "r²SCAN+rVV10": "9.6e3, 5.2e5, 5.0e7, 6.3e8", "RPBE": "5.4e7, 5.2e8, 6.9e9, 2.9e10", "fastest_over_slowest": "1.9e4, 2.6e3, 2.7e2, 78"}}, "sites_and_saddles_in_PBEsol": {"terrace site": {"nearest_neighbours_A": "2 Pd at 2.42, 2 Pd at 2.43", "distance_beyond_the_edge's_row_A": -4.04, "height_over_the_edge's_row_A": 1.5, "most_displaced_atom_of_the_slab": "Pd, by 0.09 Å", "adatom's_Bader_charge_e": 0.79, "adatom's_Hirshfeld_moment_muB": -3.27, "cell's_moment_muB": 1.08, "change_in_the_work_function_eV": -0.33, "atoms_around_the_adatom_A": "Cr 0.00 0.00 0.00; Pd 1.42 -1.18 -1.56; Pd -1.42 -1.19 -1.56; Pd 1.42 1.59 -1.16; Pd -1.41 1.60 -1.16; Pd 0.00 0.49 -3.25"}, "saddle on the terrace": {"energy_over_the_terrace_site_eV": 0.858, "nearest_neighbours_A": "2 Pd at 2.34", "distance_beyond_the_edge's_row_A": -4.03, "height_over_the_edge's_row_A": 1.82, "most_displaced_atom_of_the_slab": "Pd, by 0.16 Å", "adatom's_Bader_charge_e": 0.71, "adatom's_Hirshfeld_moment_muB": -3.93, "cell's_moment_muB": 0.49, "change_in_the_work_function_eV": -0.49, "adatom's_rough_share_of_the_motion_along_the_path": 0.96, "atoms_around_the_adatom_A": "Cr 0.00 0.00 0.00; Pd 0.00 -1.23 -1.99; Pd 0.00 1.76 -1.55; Pd -2.72 -1.09 -1.88; Pd 2.72 1.59 -1.49; Pd 2.72 -1.10 -1.88; Pd -2.72 1.60 -1.49; Pd -1.36 0.54 -3.58; Pd 1.37 0.53 -3.58"}, "site at the brink": {"energy_over_the_terrace_site_eV": 0.086, "nearest_neighbours_A": "2 Pd at 2.42, 2 Pd at 2.43", "distance_beyond_the_edge's_row_A": -1.33, "height_over_the_edge's_row_A": 1.48, "most_displaced_atom_of_the_slab": "Pd, by 0.09 Å", "adatom's_Bader_charge_e": 0.78, "adatom's_Hirshfeld_moment_muB": -3.3, "cell's_moment_muB": 2.13, "change_in_the_work_function_eV": -0.35, "atoms_around_the_adatom_A": "Cr 0.00 0.00 0.00; Pd -1.42 -1.17 -1.57; Pd 1.42 -1.17 -1.57; Pd -1.40 1.58 -1.20; Pd 1.41 1.58 -1.20; Pd 0.00 0.54 -3.26"}, "saddle of the descent by a hop": {"energy_over_the_terrace_site_eV": 1.255, "nearest_neighbours_A": "2 Pd at 2.36", "distance_beyond_the_edge's_row_A": 0.66, "height_over_the_edge's_row_A": 1.73, "most_displaced_atom_of_the_slab": "Pd, by 0.11 Å", "adatom's_Bader_charge_e": 0.65, "adatom's_Hirshfeld_moment_muB": -4.13, "cell's_moment_muB": 0.07, "change_in_the_work_function_eV": -0.61, "adatom's_rough_share_of_the_motion_along_the_path": 0.98, "atoms_around_the_adatom_A": "Cr 0.00 0.00 0.00; Pd 1.47 -0.37 -1.81; Pd -1.47 -0.37 -1.80; Pd 0.00 1.39 -3.25; Pd 1.37 -3.04 -2.16; Pd -1.37 -3.04 -2.16; Pd 0.00 -1.37 -3.84"}, "saddle of the descent by exchange": {"energy_over_the_terrace_site_eV": 0.345, "nearest_neighbours_A": "1 Pd at 2.23, 1 Pd at 2.24, 1 Pd at 2.34, 1 Pd at 2.38, 1 Pd at 2.50", "distance_beyond_the_edge's_row_A": -1.25, "height_over_the_edge's_row_A": 0.76, "most_displaced_atom_of_the_slab": "Pd, by 0.56 Å", "adatom's_Bader_charge_e": 0.84, "adatom's_Hirshfeld_moment_muB": -2.2, "cell's_moment_muB": 2.53, "change_in_the_work_function_eV": -0.11, "adatom's_rough_share_of_the_motion_along_the_path": 0.54, "atoms_around_the_adatom_A": "Cr 0.00 0.00 0.00; Pd -1.28 -1.64 -0.81; Pd -1.25 1.83 -0.32; Pd 1.79 1.44 -0.45; Pd 1.74 -1.40 -0.81; Pd 0.27 0.33 -2.47; Pd -2.40 0.35 -2.48; Pd 0.29 3.09 -2.08; Pd 0.27 -2.37 -2.95; Pd 3.01 0.35 -2.59; Pd -3.87 1.40 -0.54"}, "site at the step's foot": {"energy_over_the_terrace_site_eV": -0.496, "nearest_neighbours_A": "2 Pd at 2.42, 2 Pd at 2.51, 1 Pd at 2.63", "distance_beyond_the_edge's_row_A": 2.72, "height_over_the_edge's_row_A": -0.29, "most_displaced_atom_of_the_slab": "Pd, by 0.11 Å", "adatom's_Bader_charge_e": 0.85, "adatom's_Hirshfeld_moment_muB": -3.21, "cell's_moment_muB": 2.07, "change_in_the_work_function_eV": -0.18, "atoms_around_the_adatom_A": "Cr 0.00 0.00 0.00; Pd 1.44 -0.98 -1.68; Pd -1.44 -0.98 -1.68; Pd 1.38 1.72 -1.20; Pd -1.39 1.72 -1.20; Pd 0.00 -2.63 -0.09; Pd 0.00 0.63 -3.36; Pd 2.75 -2.74 -0.10; Pd -2.75 -2.74 -0.10"}, "saddle along the step's foot": {"energy_over_the_terrace_site_eV": 0.113, "nearest_neighbours_A": "1 Pd at 2.33, 1 Pd at 2.57, 1 Pd at 2.66, 1 Pd at 2.67", "distance_beyond_the_edge's_row_A": 2.39, "height_over_the_edge's_row_A": 0.14, "most_displaced_atom_of_the_slab": "Pd, by 0.25 Å", "adatom's_Bader_charge_e": 0.79, "adatom's_Hirshfeld_moment_muB": -3.71, "cell's_moment_muB": 0.44, "change_in_the_work_function_eV": -0.25, "adatom's_rough_share_of_the_motion_along_the_path": 0.94, "atoms_around_the_adatom_A": "Cr 0.00 0.00 0.00; Pd 0.00 -0.65 -2.24; Pd 0.00 2.04 -1.55; Pd 1.35 -2.25 -0.45; Pd -1.35 -2.25 -0.46; Pd 2.73 -0.54 -1.98; Pd -2.74 -0.54 -1.99; Pd 2.73 2.11 -1.63; Pd -2.73 2.11 -1.63; Pd 1.38 1.03 -3.77; Pd -1.39 1.03 -3.77"}}, "clean_surface": {"work_function_eV": {"PBEsol": 5.15, "r²SCAN+rVV10": 5.07, "RPBE": 4.82}, "largest_Hirshfeld_moment_of_an_atom_muB": {"PBEsol": 0.0, "r²SCAN+rVV10": 0.48, "RPBE": 0.33}}, "free_atom": {"moment_muB": {"PBEsol": 6.0, "r²SCAN+rVV10": 6.0, "RPBE": 6.0}}, "notes_on_the_results": {"doubts": ["The clean slab is magnetic in r²SCAN+rVV10 (up to 0.48 μB on an atom) and RPBE (up to 0.33 μB on an atom), but not in PBEsol. That magnetism may be an error of the functional, which its values then carry."]}, "run_times": ["r²SCAN+rVV10 relaxation of a bulk metal in the DFT code (1 atoms): 9 s on 8 vCPUs (AMD EPYC).", "r²SCAN+rVV10 relaxation of a clean slab (80 atoms): 90 s on one H100.", "PBEsol relaxation of a bulk metal in the DFT code (1 atoms): 7 s on 8 vCPUs (AMD EPYC).", "PBEsol relaxation of a clean slab, 2 runs (80 atoms): 15 to 28 s each on one H100.", "search for sites and paths on the learned potential PET-OMat-S v1.0.0 (81 atoms): 184 s on 8 vCPUs (AMD EPYC).", "PBEsol single points that steer the search in the DFT code, 7 runs (81 atoms): 15 to 20 s each on one H100.", "search for sites and paths on the learned potential PET-OMat-S v1.0.0, corrected to the DFT points so far, 3 runs (81 atoms): 111 to 290 s each on 8 vCPUs (AMD EPYC).", "PBEsol points that settle a minimum, and its search for lower states, in the DFT code, 3 runs (81 atoms): 29 to 41 s each on one H100.", "PBEsol points that settle a saddle, and its search for lower states, in the DFT code, 4 runs (81 atoms): 36 to 53 s each on one H100.", "PBEsol single point of a clean slab, with the search for lower states, in the DFT code (80 atoms): 31 s on one H100.", "PBEsol states of a free atom in the DFT code (1 atoms): 10 s on 8 vCPUs (AMD EPYC).", "PBEsol single points for the adatom's vibrations in the DFT code, 6 runs (81 atoms): 31 to 62 s each on one H100.", "r²SCAN+rVV10 single point of a clean slab, with the search for lower states, in the DFT code (80 atoms): 32 s on one H100.", "r²SCAN+rVV10 states of a free atom in the DFT code (1 atoms): 31 s on 8 vCPUs (AMD EPYC).", "r²SCAN+rVV10 points that settle a minimum, and its search for lower states, in the DFT code, 3 runs (81 atoms): 55 to 84 s each on one H100.", "r²SCAN+rVV10 points that settle a saddle, and its search for lower states, in the DFT code, 4 runs (81 atoms): 59 to 99 s each on one H100.", "RPBE relaxation of a bulk metal in the DFT code (1 atoms): 12 s on 8 vCPUs (AMD EPYC).", "RPBE relaxation of a clean slab, 2 runs (80 atoms): 16 to 27 s each on one H100.", "RPBE single point of a clean slab, with the search for lower states, in the DFT code (80 atoms): 23 s on one H100.", "RPBE states of a free atom in the DFT code (1 atoms): 10 s on 8 vCPUs (AMD EPYC).", "RPBE points that settle a minimum, and its search for lower states, in the DFT code, 3 runs (81 atoms): 35 to 44 s each on one H100.", "RPBE points that settle a saddle, and its search for lower states, in the DFT code, 4 runs (81 atoms): 42 to 52 s each on one H100."]}